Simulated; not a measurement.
{"formula": "Ti5Si3", "space_group": "P6_3/mcm", "property": "relaxed structure and ground state", "method": {"name": "revPBE", "program": "dft", "in_general": "The crystal is relaxed with density functional theory in a plane-wave PAW code, using revPBE, a GGA functional, with spin. DFT starts from a learned potential's guess (PET-MAD or PET-OMat) where that lies near the starting structure, and from the starting structure too where the guess goes far. A few collinear magnetic orders are tried wherever a moment survives, and the relaxation keeps the starting symmetry unless such an order lowers it. All this is at 0 K, for perfectly ordered crystals, without zero-point energy, spin–orbit coupling, a Hubbard U or long-range dispersion forces."}, "structure": {"cell": {"a": 7.506, "c": 5.16}, "sites": [["Ti", "4d", "1/3", "2/3", 0], ["Ti", "6g", 0.2507, 0, 0.25], ["Si", "6g", 0.6082, 0, 0.25]], "relaxed_in": "revPBE", "starting_structure": "a measured one from the Crystallography Open Database", "before_relaxation": {"space_group": "P6_3/mcm", "cell": {"a": 7.465, "c": 5.162}, "sites": [["Ti", "4d", "1/3", "2/3", 0], ["Ti", "6g", 0.23, 0, 0.25], ["Si", "6g", 0.6, 0, 0.25]]}}, "values": {"volume_Å3_per_atom": 15.74, "density_g_per_cm3": 4.27, "formation_energy_eV_per_atom": -0.756, "band_gap_eV": 0.0, "magnetic_order": "none"}, "measured": ["Measured at an unlisted temperature: a = 7.465 Å and c = 5.162 Å (Journal of Metals 3, 772, 1951; COD 1541130). The relaxed volume is 1.1% larger. In the measured cell, the relaxed fractional coordinates put every atom within 0.16 Å of its measured place."], "notes_on_the_results": {"notes": ["Relaxed Ti₅Si₃: space group P6_3/mcm, 16 atoms in the primitive cell, 15.74 Å³ per atom, 4.27 g/cm³", "Neighbours: Ti1 has 8 Ti (2 at 2.58 and 6 at 3.14 Å) and 6 Si at 2.65 Å. Ti2 has 5 Si (2 at 2.58, 1 at 2.68 and 2 at 2.79 Å) and 10 Ti (4 at 3.14, 4 at 3.19 and 2 at 3.26 Å). Si has 9 Ti at 2.58 to 2.79 Å. The shortest Si–Si distance is 3.05 Å.", "Formation energy: −0.756 eV per atom, from hcp Ti (space group P6_3/mmc) and Si (space group Fd-3m).", "Magnetism: no moments. No lower state came from starting with parallel or opposed spins.", "Band gap (revPBE): none, so it is a metal. The density of states at the Fermi level, averaged over about 0.1 eV, is 0.56 per eV per atom."]}, "run_times": {"this_calculation": ["revPBE single point, 10 runs (16 atoms): from 8 s (175 k-points, light settings) to 22 s (175 k-points, spin-polarised, light settings) on 4 vCPUs (Intel Xeon), summing to 2.5 min.", "revPBE single point, 2 runs (32 atoms, 100 k-points, spin-polarised, light settings): 20 to 24 s each on 16 vCPUs (AMD EPYC).", "revPBE relaxation (16 atoms, 200 k-points, 7 steps): 26 s on 4 vCPUs (Intel Xeon).", "revPBE single point with band energies (16 atoms, 216 k-points, bands at 104 k-points): 8 s on 16 vCPUs (AMD EPYC).", "Together these used 25 vCPU-minutes."]}}